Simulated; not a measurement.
{"formula": "BiCuF5", "space_group": "C2/c", "property": "band gap", "method": {"name": "HSE06, without phonons or spin–orbit coupling, but for the values that name the coupling", "program": "dft", "known_error": "In our tests on 44 magnetic insulators of 3d metals, HSE06 missed the measured gap, mostly an edge of absorption, by 0.7 eV on average, and was usually too wide."}, "notes": ["Whether the gap is direct is judged in the zone of the magnetic cell, which is twice as large as the crystal's primitive cell and folds its bands.", "Excitations within a partly filled d shell can absorb light far below this gap.", "That is with the moments along c, and is only an estimate, since a magnet's band edges may be other states in the two methods.", "The remaining notes are on the crystal's structure and ground state.", "r²SCAN can choose the wrong magnetic order, or give one to a crystal that really has none."], "structure": {"cell": {"a": 8.967, "b": 7.137, "c": 7.422, "beta": 114.39}, "sites": [["Bi", "4e", 0, 0.4433, 0.25], ["Cu", "4a", 0, 0, 0], ["F", "4e", 0, 0.0879, 0.25], ["F", "8f", 0.0063, 0.321, 0.949], ["F", "8f", 0.2289, 0.0183, 0.6192]], "relaxed_in": "r²SCAN", "starting_structure": "a calculated one from the Alexandria database"}, "values": {"band_gap_eV": 4.51, "gap_type": "indirect", "least_direct_gap_eV": 4.54, "band_gap_with_spin_orbit_eV": 4.45, "sizes_of_the_largest_moments_within_atomic_spheres_μB": {"Cu": 0.82}}, "ground_state": {"method": "r²SCAN", "program": "dft", "energy_above_hull_meV_per_atom": 55, "band_gap_eV": 1.49, "band_gap_with_spin_orbit_eV": 1.44, "magnetic_order": "antiferromagnetic"}, "notes_on_the_results": {"notes": ["The gap with spin–orbit coupling is HSE06's, less the 0.06 eV that the coupling takes from the gap in r²SCAN on this structure."]}, "run_times": {"this_property": ["HSE06 single point with band energies (28 atoms, 3×3×3 k-mesh, bands at 9 k-points, spin-polarised): 1.9 min on 16 vCPUs (AMD EPYC)."]}}